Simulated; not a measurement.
{"formula": "ZrFe4Ag", "space_group": "F-43m", "property": "plasma frequency and Fermi velocity", "method": {"name": "r²SCAN", "program": "The DFT code and BoltzTraP2 26.3.1", "known_error": "In our tests on 28 metals, its plasma frequencies missed the measured ones by 13% in the median and were mostly too high, most of all in the magnets Fe and FeSn, at 1.7 and 2.6 times the measured."}, "notes": ["BoltzTraP2 interpolated the bands from 84 irreducible k-points. The sums over the Fermi surface are at 300 K, without spin–orbit coupling. The plasma frequency is Drude's, unscreened. All electrons are taken to have one mean free path λ, which isn't calculated. Correlations that make electrons heavier are left out.", "These are the figures of the magnetic order that is given, and can change much with that order.", "The remaining notes are on the crystal's structure and ground state.", "r²SCAN puts the magnetic metals Cr, Fe and Co too low in energy beside many of their compounds, so one that has been made can seem unstable, most of all where that element is among its competing phases.", "r²SCAN can give a metal moments that are too large, or that the real one lacks, and can choose the wrong order."], "values": {"plasma_frequency_eV": 3.18, "rms_fermi_velocity_1e5_m_per_s": 4.4, "resistivity_times_mean_free_path_1e-16_ohm_m2": 24.5, "spin_polarisation_of_current_percent": 65}, "structure": {"cell": {"a": 7.001}, "sites": [["Zr", "4a", 0, 0, 0], ["Fe", "16e", 0.6262, 0.6262, 0.6262], ["Ag", "4c", 0.25, 0.25, 0.25]], "relaxed_in": "r²SCAN", "starting_structure": "a calculated one from the Alexandria database"}, "ground_state": {"method": "r²SCAN", "program": "dft", "energy_above_hull_meV_per_atom": 108, "magnetic_order": "ferrimagnetic"}, "notes_on_the_results": {"notes": ["The mean plasma frequency is 2.89 eV for the majority spin and 1.33 eV for the minority spin, which add in squares. In these sums the two spins have 0.19 and 0.10 states per eV and atom, with root-mean-square velocities of 4.95 and 3.11 × 10⁵ m/s. With one relaxation time, the current's spin polarisation is 65%, in favour of the majority spin."]}, "run_times": {"this_property": ["r²SCAN single point with band energies, 2 runs (6 atoms, 1,024 k-points, spin-polarised): 21 s (bands at 45 k-points) and 25 s (bands at 84 k-points) on 4 vCPUs (AMD EPYC).", "r²SCAN single point with band energies (6 atoms, 1,024 k-points, bands at 320 k-points, spin-polarised): 19 s on 16 vCPUs (AMD EPYC).", "BoltzTraP2, band interpolation and Boltzmann transport, 2 runs (6 atoms): 9 s (10 bands, 84 irreducible k-points) and 10 s (9 bands, 45 irreducible k-points) on 4 vCPUs (AMD EPYC).", "Together these used 9.4 vCPU-minutes."]}}